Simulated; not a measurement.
{"formula": "Sc5Ga", "space_group": "Cmmm", "property": "magnetic moments under pressure", "method": {"name": "r²SCAN, from cells of slightly less and more volume with the shape and atoms relaxed, at 0 K", "program": "dft", "known_error": "In our tests of r²SCAN on three strongly magnetic metals, the net moment's fall with pressure was within 12% of the measured one in two of them, but three times too small in YFe₂, and in 29 crystals whose d ln m/d ln V was 1 or more, another meta-GGA found no magnetic order in half, and typically differed by a factor of two in the rest."}, "caution": "The crystal's structure or ground state is in some doubt; see the notes after the results.", "structure": {"cell": {"a": 4.429, "b": 13.783, "c": 4.422}, "sites": [["Sc", "2a", 0, 0, 0], ["Sc", "4i", 0, 0.3354, 0], ["Sc", "4j", 0, 0.1569, 0.5], ["Ga", "2c", 0.5, 0, 0.5]], "relaxed_in": "r²SCAN", "starting_structure": "a calculated one from the Alexandria database"}, "values": {"log_moment_slope_with_log_volume": 0.88, "hydrostatic_bulk_modulus_GPa": 62.7}, "ground_state": {"method": "r²SCAN", "program": "dft", "energy_above_hull_meV_per_atom": 78, "magnetic_order": "antiferromagnetic"}, "notes_on_the_results": {"notes": ["With 2% less and more volume (steps of 0.02 in ln V), and the shape and atoms relaxed, in the same magnetic order, the pressure changes by +1.30 and −1.21 GPa, which is a bulk modulus of 62.7 GPa. Each 1% of volume changes a by 0.35%, b by 0.31% and c by 0.35%.", "The integral of the spin density's size, which is 0.47 μB per atom, changes by −1.82% when squeezed and by +1.68% when stretched, so d ln m/d ln V is 0.88.", "The remaining notes are on the crystal's structure and ground state.", "DFT often gives a metal weak moments that the real one lacks, so this one's may not be real.", "In its magnetic order, a distortion shifts atoms by up to 0.03 Å, which is averaged out in the structure that is given."]}, "run_times": {"this_property": ["r²SCAN relaxation in a fixed cell, 6 runs (12 atoms, 400 k-points, spin-polarised): from 48 s (3 steps) to 2.5 min (4 steps) on 16 vCPUs, summing to 8.8 min."]}}